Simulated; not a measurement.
{"formula": "CrTiO4", "space_group": "C2/m", "property": "refractive index and optical absorption", "method": {"name": "r²SCAN+U by independent particles, moved to HSE06's gap, without excitons, local fields, phonons or spin–orbit coupling", "program": "dft", "known_error": "We have no test on magnets, and in our tests on 54 other crystals with direct gaps over 1.2 eV, it missed the refractive index measured below the gap by 3% on average."}, "notes": ["HSE06 can hold up moments and open a false gap in a compound that is really a metal, as many with one d electron or a mixed valence are.", "The onsets share the error of HSE06's gap. In our tests on 44 magnetic insulators of 3d metals, HSE06 missed the measured gap, mostly an edge of absorption, by 0.7 eV on average, and was usually too wide.", "Coordinates of k are in the reciprocal axes of the conventional cell.", "The remaining notes are on the crystal's structure and ground state.", "r²SCAN+U can choose the wrong magnetic order, or give one to a crystal that really has none."], "caution": "Some of these results are doubtful; see the notes after them.", "structure": {"cell": {"a": 12.256, "b": 3.677, "c": 6.397, "beta": 107.14}, "sites": [["Cr", "4i", 0.1987, 0, 0.2948], ["Ti", "4i", 0.0983, 0, 0.7097], ["O", "4i", 0.0584, 0, 0.3723], ["O", "4i", 0.1348, 0, 0.0194], ["O", "4i", 0.2626, 0, 0.6417], ["O", "4i", 0.3566, 0, 0.2764]], "relaxed_in": "r²SCAN+U (U = 1 eV on Cr and 1.4 eV on Ti)", "starting_structure": "a calculated one from the Alexandria database"}, "values": {"refractive_index_at_long_wavelengths": 2.41, "electronic_permittivity": 5.83, "refractive_index_at_589_nm": 2.78, "refractive_index_at_589_nm_by_polarisation": {"perpendicular to the bc plane": 2.4, "along b": 2.93, "along c": 2.98}, "birefringence_at_long_wavelengths": 0.345, "birefringence_at_589_nm": 0.58, "abbe_number": null, "onset_of_direct_absorption_at_1_per_μm_eV": 2.24, "onset_above_band_gap_eV": 0.16, "onset_of_direct_absorption_at_10_per_μm_eV": 2.34, "direct_absorption_at_589_nm_per_μm": 0, "efficiency_of_an_ideal_solar_cell_0.5_μm_thick_by_direct_absorption_percent": 16.0}, "ground_state": {"method": "r²SCAN+U", "program": "dft", "energy_above_hull_meV_per_atom": 85, "magnetic_order": "ferromagnetic"}, "notes_on_the_results": {"notes": ["Every transition is moved up by 1.54 eV, which makes the least direct gap 2.24 eV, as in HSE06. The band gap in HSE06 is 2.08 eV, and without phonons nothing is absorbed between the two.", "The transition across r²SCAN+U's least direct gap, at a point near k = (0.05, 0.2, 0.11), is weak: its Kane energy 2|p|²/m is 0.02 eV, as a mean over polarisations. No transition at that point up to 3.0 eV higher has a mean Kane energy of 1 eV.", "Some polarisation reaches 1 per μm at 2.24 eV, and at 2.32 eV all of them do, a spread of 0.09 eV. The first polarisation lies at 21° from c and the last at 41° from a, 87° apart.", "Up to 9 eV, the mean ε₂, smoothed by 0.1 eV, has peaks of 4.0 at 2.5 eV, 2.9 at 3.1 eV, 3.8 at 3.9 eV and 7.7 at 6.1 eV.", "The mean index doesn't rise from 656 nm to 486, where it is 2.64 and 2.63, so it has no Abbe number.", "Sunlight (AM1.5G) offers 13.0 mA/cm² above the band gap of 2.08 eV, of which a film 500 nm thick on a mirror, with no reflection at its front, absorbs 9.9 by direct transitions. With only the radiative loss of a perfect absorber with that gap, a film's efficiency would be 16.0%. That is as uncertain as the absorption near the edge.", "The shift exceeds the gap that it corrects, so the strength of the absorption near the edge is uncertain. Where that absorption is strong, the index is uncertain too, even at long wavelengths. In a magnet one shift for all transitions is crude, and those within an ion's own shell, which colour many such crystals, are missing.", "The remaining notes are on the crystal's structure and ground state.", "Another structure of this formula, one from Alexandria in space group P2_1/c, lies 35 meV per atom below the crystal.", "In our tests on oxides of tetravalent or pentavalent Cr, so narrow a gap in r²SCAN with a U was typically a quarter of HSE06's. So it may be several times too narrow, though the only one that we could set against measurement was too wide."]}, "run_times": {"this_property": ["HSE06 single point with band energies (12 atoms, 72 k-points, bands at 5 k-points, spin-polarised): 20 s on 16 vCPUs (AMD EPYC).", "r²SCAN+U single point with independent-particle optics (12 atoms, 288 k-points, 144-point k-mesh for the optics, 105 bands, k·p interpolation between the k-points, spin-polarised): 21 s on 16 vCPUs (AMD EPYC).", "r²SCAN+U single point with independent-particle optics (12 atoms, 288 k-points, 1 k-point for the optics, 36 empty bands, spin-polarised): 16 s on 16 vCPUs (AMD EPYC).", "Together these used 15 vCPU-minutes."]}}